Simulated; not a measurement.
{"formula": "Li2BaSrH6", "space_group": "Fm-3m", "property": "orbital make-up of the electronic states", "method": {"name": "r²SCAN, with Löwdin's projections of the states", "program": "our DFT code", "known_error": "In our tests on 61 crystals, our DFT code and VASP agreed within 0.05 eV on a centre and 1 point on a share nine times in ten, but another choice of orbitals often changes a share by 10 to 60% of itself, and typically moves a centre by 0.1 eV, or by 0.3 for an early metal's d and 0.7 for a metal's p."}, "notes": ["Our DFT code projects the states on free atoms' orbitals, made orthogonal by Löwdin's method, and our own script averages over energy, so counts and shares are approximate.", "A shell's centre is the mean energy of the middle 80% of its filled states, over all its element's atoms, and its marks are the means around their 10% and 90% points. Its count includes its share of the bonds, so a formally empty shell has one too.", "Energies are from the valence-band top, and states are counted down to −12 eV, or −17 for Ba 5p. A shell may have gaps between its marks, so its centre is a mean and needn't be a level. Weight in a distant band can pull a mark far out, and the centre too.", "The shares of the highest filled and the lowest empty state are means over any states that are degenerate with them. Those within 0.3 eV can differ, since a flatter band nearby can outweigh that state.", "The rest of the states lies in shells that aren't named, such as most elements' outer s, or in no orbital, as between the atoms. Most metals' empty p shells aren't projected on, so their neighbours' counts and shares take in part of that weight.", "The empty d shells of Ba and Sr are projected on for the shares, and not for the counts.", "The d shells of Ba and Sr are wide enough to take in part of the neighbours' states, so their weight in the filled states can be too high.", "These states are calculated without spin–orbit coupling, which would split Ba 5p.", "The remaining notes are on the crystal's structure and ground state.", "The gap in r²SCAN is typically 20 to 30% too narrow, by our tests."], "structure": {"cell": {"a": 7.808}, "sites": [["Li", "8c", 0.25, 0.25, 0.25], ["Ba", "4a", 0, 0, 0], ["Sr", "4b", 0.5, 0.5, 0.5], ["H", "24d", 0, 0.25, 0.25]], "relaxed_in": "r²SCAN", "starting_structure": "a calculated one, made by putting other elements into a structure from the Materials Project or the Crystallography Open Database and relaxing it with the learned potential PET-OMat"}, "values": {"filled_shells": {"Ba 5p": {"electrons_per_atom": 6.0, "centre_eV": -12.07, "lower_mark_eV": -12.2, "upper_mark_eV": -11.0}, "H 1s": {"electrons_per_atom": 1.6, "centre_eV": -2.12, "lower_mark_eV": -3.4, "upper_mark_eV": -1.0}}, "shares_within_0.3_eV_of_the_valence_band_top_percent": {"H 1s": 91, "Ba 5d": 4, "Sr 4d": 3, "the rest": 2}, "shares_within_0.3_eV_of_the_conduction_band_bottom_percent": {"Ba 5d": 40, "Sr 4d": 39, "H 1s": 3, "the rest": 18}, "shares_of_the_highest_filled_state_percent": {"H 1s": 98, "the rest": 2}, "shares_of_the_lowest_empty_state_percent": {"Ba 5d": 40, "Sr 4d": 39, "H 1s": 1, "the rest": 20}}, "ground_state": {"method": "r²SCAN", "program": "our DFT code", "energy_above_hull_meV_per_atom": 8, "magnetic_order": "none"}, "notes_on_the_results": {"notes": ["The highest energy at which Ba 5p holds most of the states is −11.97 eV, and the next band begins 6.75 eV above that."]}, "run_times": {"this_property": ["Our DFT code, r²SCAN single point with density of states, 2 runs (10 atoms, 6×6×6 k-mesh, 12×12×12 k-mesh for the density of states): 14 s each on 4 vCPUs (Intel Xeon).", "Of these, the runs added for the analysis of the shells (methods run: r²SCAN) used 56 vCPU-seconds.", "Of these, the runs added for the analysis of the band edges (methods run: r²SCAN) used 56 vCPU-seconds.", "A calculation may also rest on runs that weren't added for it."]}}